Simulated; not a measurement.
{"formula": "WMo3", "space_group": "Cmmm", "property": "Bader charges", "method": {"name": "r²SCAN, with Bader's analysis of the density", "program": "our DFT code", "known_error": "In our tests on over 100 crystals, our DFT code's and VASP's mean charges of an element differed by 0.01 e in the median, and by about 0.3 e at most, in perchlorates, where our DFT code's match a calculation with all the electrons."}, "notes": ["Sites are numbered by element in the order of the structure's list, and are given only where an element's atoms differ by 0.05 e or more.", "A Bader charge is not an oxidation state: in a salt it's usually smaller, and in an alloy it also counts how the atoms share the space.", "Our own script averages the atoms' charges, and gives any maximum of the density on a bond between two like atoms of a non-metal or metalloid to those atoms.", "Electrons between the atoms, as in an electride, count as an atom's unless the density has a maximum there.", "The values leave out spin–orbit coupling."], "structure": {"cell": {"a": 3.155, "b": 4.465, "c": 8.925}, "sites": [["W", "2a", 0, 0, 0], ["Mo", "2d", 0, 0, 0.5], ["Mo", "4l", 0, 0.5, 0.2504]], "relaxed_in": "r²SCAN", "starting_structure": "a calculated one from the Alexandria database"}, "values": {"mean_charges_e": {"W": -0.11, "Mo": 0.04}, "charges_of_unlike_sites_e": {"Mo1": 0.0, "Mo2": 0.05}, "mean_basin_volumes_Å3": {"W": 16.4, "Mo": 15.5}}, "ground_state": {"method": "r²SCAN", "program": "our DFT code", "energy_above_hull_meV_per_atom": 6, "magnetic_order": "none"}, "run_times": {"this_property": ["Our DFT code, r²SCAN single point with Bader charges (4 atoms, 3,456 k-points): 28 s on 4 vCPUs (AMD EPYC)."]}}